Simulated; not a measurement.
{"formula": "BaCuPdF6", "space_group": "C2", "property": "orbital make-up of the electronic states", "method": {"name": "r²SCAN+U (U = 3 eV on Cu), with Löwdin's projections of the states", "program": "our DFT code", "known_error": "In our tests on eleven compounds of Cr to Ni, VASP's U, which acts on other orbitals than our DFT code's, gave the d states 1 to 9 points more of the valence edge, in one made the lowest empty state another band's, and moved the d states' centre up by up to 0.4 eV and the anion's p down by up to 0.6 in the five where those were compared, while another choice of orbitals often changes a share by 10 to 60% of itself."}, "notes": ["Our DFT code projects the states on free atoms' orbitals, made orthogonal by Löwdin's method, and our own script averages over energy, so counts and shares are approximate.", "A shell's centre is the mean energy of the middle 80% of its filled states, over all its element's atoms, and its marks are the means around their 10% and 90% points. Its count includes its share of the bonds, so a formally empty shell has one too.", "What a shell has below the lowest energy that is counted, as in the 2s bands of N, O and F, is left out, so its count can be short.", "Energies are from the valence-band top, and states are counted down to −12 eV, or −17 for Ba 5p. A shell may have gaps between its marks, so its centre is a mean and needn't be a level. Weight in a distant band can pull a mark far out, and the centre too.", "The U lowers the filled states of the shell that it acts on and raises the empty ones, so these figures depend on its size.", "The shares of the highest filled and the lowest empty state are means over any states that are degenerate with them. Those within 0.3 eV can differ, since a flatter band nearby can outweigh that state.", "The rest of the states lies in shells that aren't named, such as most elements' outer s, or in no orbital, as between the atoms. Most metals' empty p shells aren't projected on, so their neighbours' counts and shares take in part of that weight.", "The empty d shell of Ba is projected on for the shares, and not for the counts.", "The d shell of Ba is wide enough to take in part of the neighbours' states, so its weight in the filled states can be too high.", "These states are calculated without spin–orbit coupling, which would split Ba 5p.", "The remaining notes are on the crystal's structure and ground state.", "r²SCAN+U can choose the wrong magnetic order, or give one to a crystal that really has none.", "Where Cu is beyond divalent, the gap and the moments can be false: r²SCAN with a U gave both to LaCuO₃, whose films are paramagnetic metals (Wang et al., arXiv:2504.07369, 2025)."], "caution": "The crystal's structure or ground state is in some doubt; see the notes after the results.", "values": {"filled_shells": {"Ba 5p": {"electrons_per_atom": 5.9, "centre_eV": -10.52, "lower_mark_eV": -10.6, "upper_mark_eV": -9.3}, "Cu 3d": {"electrons_per_atom": 9.1, "centre_eV": -3.47, "lower_mark_eV": -5.9, "upper_mark_eV": -1.5}, "Pd 4d": {"electrons_per_atom": 8.3, "centre_eV": -1.53, "lower_mark_eV": -4.9, "upper_mark_eV": -0.2}, "F 2p": {"electrons_per_atom": 5.7, "centre_eV": -3.57, "lower_mark_eV": -5.3, "upper_mark_eV": -1.7}}, "shares_within_0.3_eV_of_the_valence_band_top_percent": {"Pd 4d": 54, "F 2p": 40, "Cu 3d": 2, "Ba 5d": 1, "the rest": 3}, "shares_within_0.3_eV_of_the_conduction_band_bottom_percent": {"Pd 4d": 50, "Cu 3d": 26, "F 2p": 19, "Ba 5d": 1, "the rest": 3}, "shares_of_the_highest_filled_state_percent": {"Pd 4d": 52, "F 2p": 43, "Cu 3d": 2, "the rest": 3}, "shares_of_the_lowest_empty_state_percent": {"Cu 3d": 79, "F 2p": 17, "Ba 5d": 1, "the rest": 3}, "other_spins_edge_below_the_valence_band_top_eV": 0.29, "other_spins_edge_above_the_conduction_band_bottom_eV": 0.05, "top_and_bottom_have_opposite_spins": false}, "structure": {"cell": {"a": 5.689, "b": 9.333, "c": 5.578, "beta": 92.34}, "sites": [["Ba", "2a", 0, 0, 0], ["Cu", "2b", 0, 0.3238, 0.5], ["Pd", "2b", 0, 0.6616, 0.5], ["F", "4c", 0.1353, 0.4744, 0.7007], ["F", "4c", 0.1694, 0.1794, 0.6867], ["F", "4c", 0.187, 0.8078, 0.7345]], "relaxed_in": "r²SCAN+U (U = 3 eV on Cu)", "starting_structure": "a calculated one from the Alexandria database"}, "ground_state": {"method": "r²SCAN+U", "program": "our DFT code", "energy_above_hull_meV_per_atom": 53, "magnetic_order": "ferrimagnetic", "kind_of_order_is_decided_in_this_method": false}, "notes_on_the_results": {"notes": ["The highest energy at which Ba 5p holds most of the states is −10.44 eV, and the next band begins 3.80 eV above that.", "The remaining notes are on the crystal's structure and ground state.", "The magnetic order is undecided, since the lowest states are too close to rank with confidence.", "The gap depends on the order: in r²SCAN+U and on the same k-points, another state, with opposed spins and no net moment, has a gap that is 0.09 eV narrower.", "The electrons with a U may settle in several states, and this is the lowest that a search found in this cell.", "The crystal has moments on Pd, which has no U, and in our tests on such compounds the gap in r²SCAN+U was typically a third of HSE06's."]}, "run_times": {"this_property": ["Our DFT code, r²SCAN+U single point with density of states, 2 runs (9 atoms, 5×5×5 k-mesh, 1,440-point k-mesh for the density of states, spin-polarised): 52 to 59 s each on 16 vCPUs (AMD EPYC).", "Of these, the runs added for the analysis of the shells (methods run: r²SCAN+U) used 16 vCPU-minutes.", "Of these, the runs added for the analysis of the band edges (methods run: r²SCAN+U) used 14 vCPU-minutes.", "A calculation may also rest on runs that weren't added for it."]}}